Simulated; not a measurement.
{"material": "amorphous Hf₈₂Nb₁₈ oxide", "family": "amorphous high-κ oxides", "design": {"base": "Hf", "second": "Nb", "second_percent": 18, "third": null, "third_percent": 0, "fourth": null, "fourth_percent": 0, "nitrogen": 0}, "nominal_atomic_percent": {"Hf": 26.54, "Nb": 5.83, "O": 67.64}, "method": "The learned potential PET-MAD-S 1.6 cooled 6 melts of about 102 atoms (starting temperature 4000 to 4400 K) at 88 to 97 K/ps, with its pressure corrected to DFT's, to 45% of their starting temperature, and then to 300 K in a few ps. r²SCAN+rVV10 then relaxed each glass's atoms and volume at 0 K. Springs kept the hot anions from pairing. So fast a quench leaves more disorder than a real glass has, and the composition may really crystallise or unmix. VASP then calculated the cells in r²SCAN+rVV10 at one k-point, without spin. A cell counts as relaxed if no force is over 0.15 eV/Å. A learned potential proposes how the ions follow a strain or a field, and directions in which it slides are pinned. That can leave one cell's modulus a fifth too high. The moduli are Voigt's averages, an upper bound. Neighbours are counted within 1.32 times the cation's usual distance to its three nearest anions, and their means are over the cations. The mean bond length averages each kind of bond's median. The formation energy is from the elements' crystals and molecules, whose runs had their own cutoff and k-meshes, with no correction. The electrons' responses are plain r²SCAN's. The spectrum is of independent electrons on a finer mesh, with the empty bands raised by HSE06's shift. Tauc's line is fitted where α is 30,000 to 200,000 per cm, and no gap is given where it ends well below the cells' lowest transitions. The index is at 633 nm, from ε∞ in a finite field, with that spectrum's dispersion.", "check_against_measurements": {"summary": "Against measurements on dense films and bulk glasses of oxides and oxynitrides, this method's mean error, and its root-mean-square error in a change, were: density 1% low and 5% (45 cases); Young's modulus 18% low and 21% (29 cases); index 1% high and 3% (34 cases); dielectric constant κ 3% low and 37% (76 cases); Tauc gap 13% low and 23% (31 cases, and 1 with no value). Over amorphous materials of all sorts, they were 1% high and 2% for 50 bond lengths, and 1% high and 13% for 53 coordination numbers. No formation energy or thermal conductivity was compared.", "properties": {"density": {"bar": "met", "least_change_taken_as_resolved": "12%"}, "Young's modulus": {"bar": "missed, with an error in a change of 21% (23% among films), against a bar of 11% and 64% for predicting no change", "least_change_taken_as_resolved": "26%"}, "refractive index": {"bar": "missed, with an error in a change of 4.1% among films, against a bar of 3.5% and 19% for predicting no change", "least_change_taken_as_resolved": "7%"}, "dielectric constant κ": {"bar": "missed, with an error in a change of 37% (45% among films), against a bar of 15% and 90% for predicting no change", "least_change_taken_as_resolved": "57%"}, "Tauc gap": {"bar": "missed, with an error in a change of 23%, against a bar of 9% and 39% for predicting no change", "least_change_taken_as_resolved": "26%"}, "mean bond length": {"bar": "missed, with an error in a change of 2.7% among films, against a bar of 2% and 22% for predicting no change", "least_change_taken_as_resolved": "4%"}, "mean coordination number": {"bar": "missed, with an error in a change of 13% (15% among films), against a bar of 10% and 69% for predicting no change", "least_change_taken_as_resolved": "17%"}}}, "density_g_per_cm3": {"mean": 8.449, "standard_error": 0.122, "cells": 6}, "youngs_modulus_gpa": {"mean": 139.046, "standard_error": 7.627, "cells": 6}, "refractive_index": {"mean": 2.121, "standard_error": 0.022, "cells": 4}, "static_dielectric_constant": {"mean": 19.812, "standard_error": 1.143, "cells": 4}, "tauc_gap_ev": {"mean": 4.317, "standard_error": 0.067, "cells": 4}, "mean_coordination": {"mean": 6.354, "standard_error": 0.079, "cells": 6}, "mean_bond_length_angstrom": {"mean": 2.089, "standard_error": 0.005, "cells": 6}, "formation_energy_ev_per_atom": {"mean": -3.549, "standard_error": 0.008, "cells": 6}, "reuss_lower_bound_on_youngs_modulus_gpa": 126.596, "neighbours": {"Hf": {"O": {"number": 6.469, "median_distance_angstrom": 2.11}}, "Nb": {"O": {"number": 5.833, "median_distance_angstrom": 1.981}}, "O": {"Hf": {"number": 2.531, "median_distance_angstrom": 2.11}, "Nb": {"number": 0.507, "median_distance_angstrom": 1.981}}}, "spectrum": {"note": "Near and below the gap it includes the defect states that so fast a quench leaves.", "photon_energy_ev": [3.3, 3.8, 4.3, 4.8, 5.3, 5.8, 6.3, 6.8, 7.3], "epsilon_2": [0.0, 0.0, 0.023, 0.234, 0.786, 1.598, 2.285, 3.132, 4.109]}, "notes_on_the_results": {"remarks": ["HSE06's highest filled and lowest empty levels at Γ, which may be a defect's, lie 4.33, 4.42, 4.26, 4.34 eV apart in the cells. It puts the six levels on each side of the gap 1.11 eV further apart, on average, than r²SCAN does.", "Tauc's line is fitted to the cells' mean r²SCAN spectrum of independent electrons, raised by that much, where α is 30,000 to 200,000 cm⁻¹. α first reaches 10,000 cm⁻¹ at 4.60 eV and 100,000 cm⁻¹ at 5.40 eV.", "The cells' own indices are 2.144, 2.057, 2.154, 2.125, and those cells' mean density is 8.385 g/cm³."]}, "run_times": ["melt and quench on the learned potential PET-MAD-S 1.6 (with VASP's single points, to correct its pressure), 6 runs (102 atoms): 7,033 to 10,134 s each on 4 vCPUs (AMD EPYC).", "r²SCAN+rVV10 relaxation in VASP, 6 runs (102 atoms): 496 to 2,110 s each on 16 vCPUs (AMD EPYC).", "r²SCAN response to a field in VASP, 4 runs (102 atoms): 2,289 to 3,598 s each on 16 vCPUs (AMD EPYC, Intel Xeon).", "r²SCAN+rVV10 force constants in VASP, 4 runs (102 atoms): 687 to 1,152 s each on 16 vCPUs (AMD EPYC).", "r²SCAN+rVV10 elastic constants in VASP, 6 runs (102 atoms): 1,010 to 1,857 s each on 16 vCPUs (AMD EPYC, Intel Xeon).", "HSE06 levels in VASP, 4 runs (102 atoms): 216 to 441 s each on 16 vCPUs (AMD EPYC, Intel Xeon).", "r²SCAN optical spectrum in VASP, 4 runs (102 atoms): 672 to 1,173 s each on 16 vCPUs (AMD EPYC)."]}